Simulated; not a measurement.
{"formula": "RbAg3S2", "space_group": "C2/m", "property": "point defect", "of": {"defect": "Ba on Rb's site"}, "method": {"name": "HSE06 supercell at one k-point, with the atoms held where r²SCAN left them after a search in PBEsol, and corrected for its size", "program": "VASP 6.6.1, with our DFT code for the band gap and the permittivities, and pydefect 0.10.1 for the correction"}, "notes": ["Charges from +1 to −1 were calculated, in a supercell of 48 atoms whose images lie 9.8 Å apart. There, at one mean-value k-point, away from Γ, VASP relaxed ten defect structures with PBEsol, and then, with r²SCAN, the best at each charge that the defect held. A relaxation stops, often at its first step in the second functional, once it is predicted to gain under 4 meV more in the first or 8 meV in the second, and that gain is counted. One that runs out of steps may have up to 50 meV left. The size correction (after Kumagai and Oba) uses a static permittivity of 10.2 to 16.2 by axis.", "Only the nearest neighbours are listed, so longer bonds may be left out.", "A shallow level's depth isn't the hybrid's own, since the model takes its mass and permittivity from the study in r²SCAN.", "The remaining notes are on the crystal's structure and ground state.", "r²SCAN puts Cu's and Ag's filled d levels too high, so such a compound's gap is typically 0.6 to 1.1 eV too narrow, and can close."], "caution": "Some of these results are doubtful; see the notes after them.", "values": {"host_band_gap_eV": 1.15, "stable_charges": [1, 0], "transition_levels": [{"charges": "+1/0", "above_valence_band_eV": 1.12, "below_conduction_band_eV": 0.02, "kind": "shallow donor"}]}, "structure": {"cell": {"a": 16.073, "b": 4.298, "c": 8.858, "beta": 114.34}, "sites": [["Rb", "4i", 0.1329, 0, 0.0414], ["Ag", "4i", 0.0604, 0, 0.4054], ["Ag", "4i", 0.3111, 0, 0.5865], ["Ag", "4i", 0.4025, 0, 0.3493], ["S", "4i", 0.1967, 0, 0.704], ["S", "4i", 0.4805, 0, 0.773]], "relaxed_in": "r²SCAN", "starting_structure": "a calculated one from the Materials Project"}, "ground_state": {"method": "r²SCAN", "program": "our DFT code", "energy_above_hull_meV_per_atom": 9, "magnetic_order": "none"}, "notes_on_the_results": {"notes": ["VASP then ran HSE06 on two of the defect's structures and on the perfect cell, with the atoms held. Those are the states that were stable in r²SCAN or might become so, and the hybrid hasn't tested any other charge. The valence-band top is the perfect cell's highest level, moved by r²SCAN's step from its k-point to the true top, and the gap of 1.1 eV is HSE06's by our DFT code.", "As the Fermi level rises through the gap, the defect's charge goes from +1 to 0. (+1/0) is shallow: no deeper state of its electron was found, and a hydrogen-like model with a calculated band mass of 0.26 free-electron masses binds it by roughly 0.021 eV. No negative state was found to be stable in the gap.", "Counting from the valence-band top, the study from r²SCAN's energies, in the same gap, has (+1/0) shallow, about 0.021 eV from the conduction-band bottom by a hydrogen-like model.", "At a charge of +1, it has 7 S at 3.24 to 3.47 Å, 7 Ag at 3.73 to 4.11 Å and 1 Rb at 4.11 Å, where Rb had 7 S at 3.39 to 3.62 Å, 7 Ag at 3.72 to 4.06 Å and 1 Rb at 4.03 Å.", "In HSE06 some of the charge is in a band at a charge of 0, so that state is left out.", "At a charge of −1 the extra electrons spread widely from each of the search's usual starting structures that settled in PBEsol, whose conduction band lies too low. So four distorted starting structures were relaxed again at a k-point where that band lies 0.61 eV higher. None gave a settled structure with those electrons localised in the gap. A DX centre isn't ruled out.", "These further numbers aren't settled. A state at a charge of 0 isn't counted, since some of the charge is in a band. If it is counted, then by HSE06's own states, at +1 and 0, (+1/0) lies 0.35 eV inside the conduction band. The energy of so spread an electron depends on the cell. At its one k-point, the perfect crystal's lowest empty level lies 0.63 eV above the conduction-band bottom, and the electron gains up to 0.12 eV by exchange with itself.", "The remaining notes are on the crystal's structure and ground state.", "Another structure of this formula, one from OQMD in space group P-3m1, lies 6 meV per atom below the crystal."], "on_the_method": {"known_error": "Twenty donors' levels were 0.13 eV from measured ones on average, but the eight deeper than 0.1 eV were 0.3 off and the worst 1.2."}}, "run_times": {"this_property": ["Our DFT code, r²SCAN single point (12 atoms, 36 k-points): 8 s on 4 vCPUs (AMD EPYC).", "Our DFT code, HSE06 single point with band energies (12 atoms, 60 k-points, bands at 3 k-points): 2.3 min on 16 vCPUs (AMD EPYC).", "Our DFT code, r²SCAN single point with band energies (12 atoms, 80 k-points, bands at 4 k-points): 14 s on 4 vCPUs (AMD EPYC).", "Our DFT code, r²SCAN DFPT Γ-point phonons, permittivity and Born charges with their ground state (12 atoms, 144 k-points, 576-point k-mesh for the density and further k-points of its own for the field's response): 3.9 min on 16 vCPUs (AMD EPYC).", "pydefect, finite-size charge corrections, 10 runs: 2 to 3 s each on 4 vCPUs, summing to 22 s.", "Its runs, timed or not, include those on the perfect crystal, and the semilocal search for the defect's structures."]}}